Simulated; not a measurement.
{"material": "amorphous Hf₅₄Si₂₄Sr₁₁Zr₁₁ oxide", "nominal_atomic_percent": {"Hf": 18.69, "O": 65.4, "Si": 8.3, "Sr": 3.81, "Zr": 3.81}, "how_its_cells_were_made": "The learned potential PET-MAD-S 1.6 cooled 6 melts of about 99 atoms (starting temperature 4200 to 4500 K) at 92 to 99 K/ps, with its pressure corrected to DFT's, to 45% of their starting temperature, and then to 300 K in a few ps. VASP, in r²SCAN+rVV10 without spin, then relaxed each glass's atoms and volume at 0 K. Springs kept the hot anions from pairing. So fast a quench leaves more disorder than a real glass has, and the composition may really crystallise or unmix.", "cell": "Number 4 of 6. One cell's values scatter about the glass's.", "atoms_in_the_cell": {"Hf": 19, "O": 65, "Si": 8, "Sr": 3, "Zr": 4}, "structure": {"method": "A learned potential's quench, last relaxed in r²SCAN+rVV10 by our DFT code.", "cubic_cell_side_angstrom": 10.913, "positions_angstrom": {"Hf": [[7.99, 3.87, 2.34], [9.26, 7.39, 1.14], [0.99, 10.77, 5.21], [9.73, 2.31, 4.9], [0.08, 0.75, 8.06], [6.34, 1.84, 8.26], [5.08, 9.14, 5.04], [1.94, 2.78, 6.2], [3.76, 6.51, 2.77], [6.91, 4.58, 6.32], [3.93, 5.01, 8.99], [4.98, 3.13, 1.03], [2.03, 8.39, 8.89], [3.3, 6.01, 5.96], [10.87, 10.25, 0.04], [7.24, 4.41, 9.84], [6.13, 6.83, 0.67], [8.0, 9.77, 9.36], [4.91, 10.2, 9.85]], "O": [[1.37, 0.73, 0.34], [0.14, 7.67, 8.21], [6.19, 2.59, 10.34], [7.98, 1.32, 4.44], [2.36, 6.35, 9.76], [3.84, 8.96, 8.76], [3.64, 1.79, 1.59], [1.51, 8.43, 10.86], [7.71, 5.59, 8.11], [5.67, 5.94, 9.71], [10.29, 5.1, 8.28], [5.89, 6.54, 2.76], [8.15, 6.32, 10.56], [5.68, 0.16, 4.68], [3.27, 2.78, 4.79], [9.39, 0.38, 1.03], [6.37, 2.33, 6.24], [9.7, 3.31, 3.23], [1.85, 6.36, 1.74], [5.69, 2.62, 3.78], [1.81, 0.86, 6.84], [2.47, 5.58, 4.24], [3.86, 8.66, 2.86], [1.01, 10.15, 9.03], [7.51, 4.63, 4.31], [7.48, 8.24, 1.42], [5.76, 3.91, 8.13], [8.28, 8.23, 7.98], [8.88, 3.54, 6.45], [5.79, 8.93, 6.8], [6.41, 4.73, 0.96], [4.96, 4.66, 5.35], [2.96, 10.02, 4.9], [6.86, 0.0, 10.62], [8.71, 3.66, 0.38], [2.14, 10.74, 2.57], [6.87, 8.76, 4.2], [0.27, 3.95, 5.82], [10.17, 10.37, 3.98], [4.24, 6.97, 0.86], [0.26, 2.73, 7.96], [6.31, 8.55, 9.73], [8.68, 5.81, 2.31], [0.19, 9.3, 6.33], [4.26, 4.36, 2.7], [4.33, 7.27, 4.82], [4.55, 6.39, 7.53], [10.78, 6.41, 0.01], [2.08, 7.48, 6.78], [7.4, 0.08, 7.89], [10.59, 8.98, 1.66], [3.76, 10.41, 0.48], [9.6, 0.32, 9.48], [8.13, 2.67, 8.96], [7.12, 2.1, 1.74], [3.84, 3.9, 10.58], [9.48, 8.67, 10.3], [1.19, 8.68, 3.76], [9.48, 7.8, 3.46], [0.76, 1.77, 4.64], [10.04, 0.71, 6.35], [10.55, 6.71, 5.69], [2.82, 4.31, 7.29], [4.71, 0.85, 8.74], [6.98, 6.56, 5.92]], "Si": [[10.55, 8.99, 3.27], [2.73, 0.54, 1.18], [4.47, 3.65, 4.16], [2.62, 9.46, 3.4], [6.41, 1.57, 4.81], [0.44, 7.7, 6.59], [1.47, 6.79, 0.23], [10.29, 3.93, 7.24]], "Sr": [[0.18, 5.46, 3.65], [8.37, 9.77, 5.96], [7.39, 10.53, 2.38]], "Zr": [[7.47, 6.78, 3.91], [8.25, 1.73, 10.89], [6.26, 7.34, 7.97], [9.41, 6.74, 8.97]]}}, "density": {"method": "The volume that VASP's r²SCAN+rVV10 gave after the learned potential's quench.", "known_error": "It was 4% from the measured density (root mean square) in 45 oxide glasses and dense films.", "g_per_cm3": 6.75}, "thermal_conductivity": {"method": "Calculated by the harmonic theory of Allen and Feldman, in r²SCAN+rVV10 without spin, by our plane-wave PAW DFT code. That relaxed the cell's atoms again at its volume, to 0.003 eV/Å, and found its force constants by perturbation theory, at 500 eV and Γ. They were interpolated to 4×4×4 wavevectors, with the long-ranged forces of the Born charges. A mode's diffusivity sums its couplings to the others by the heat flux, and we gave that sum's delta function a Gaussian's standard deviation of 1.2 meV, which is four spacings of the lower half of the modes. The modes have Bose–Einstein statistics, and the structure is frozen at every temperature. Anharmonicity, the long free paths of sound waves, any electrons' heat and a film's interfaces are left out.", "known_error": "It usually reads low, and it failed its check on films. For about 55 bulk oxide glasses at room temperature, it gave a median 0.8 of the measured value, and 0.65 to 1.1 for eight in ten. About a quarter of those were measured as diffusivities, which we multiplied by our own heat capacities. For 19 oxide and nitride films the median was 0.8 too, but that range was 0.5 to 1.6, and it predicted the changes between one laboratory's films no better than assuming none. In–Zn and In–Ga–Zn oxides read 0.45 to 0.75, and no oxide of Hf or Zr could be checked. Other temperatures are nearly unchecked, and the cold values can be much lower still, as Si₃N₄'s was at 100 K.", "cautions": ["Some of these results are doubtful; see the notes after them."], "at_300_k_w_per_m_k": 0.686, "along_x_y_and_z_at_300_k_w_per_m_k": [0.636, 0.722, 0.7], "by_temperature_w_per_m_k": {"100 K": 0.354, "150 K": 0.477, "200 K": 0.57, "250 K": 0.637, "300 K": 0.686, "400 K": 0.747, "500 K": 0.782, "600 K": 0.804}, "notes_on_the_results": {"cautions": ["In this cell, some interpolated modes away from Γ are imaginary, and are left out.", "In this cell, halving or doubling the Gaussian changes the value at 100 K by 12%."]}}, "dielectric_response": {"method": "Perturbation theory in r²SCAN+rVV10 by our DFT code, on a shifted 2×2×2 mesh, with the ions' part from the harmonic modes at Γ. One soft mode can dominate that part in a cell.", "known_error": "These weren't themselves checked against measurements. In 356 oxide cells both constants were a median 2% above those of a method in VASP, whose static constant erred by about 25% against measured oxides. That one was 1.6 to 1.8 times too high for five of nine films with much La or Zr, and only 0.4 to 0.6 of the four highest measured constants, those of Nb₂O₅, SrTa₂O₆, LaLuO₃ and a bismuth borate.", "electronic_dielectric_constant": 3.68, "static_dielectric_constant": 15.8, "mean_born_charges_e": {"Hf": 4.76, "O": -2.24, "Si": 3.5, "Sr": 2.62, "Zr": 4.83}}, "run_times": ["r²SCAN+rVV10 relaxation, perturbation theory with a field and Allen–Feldman sums in our DFT code (99 atoms): 796 s on 16 vCPUs (AMD EPYC)."]}